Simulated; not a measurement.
{"material": "SrSnO₃/BiScO₃ on SrSnO₃(001)", "family": "junctions of perovskite oxides", "design": {"substrate": "SrSnO3", "face": "001", "first": "SrSnO3", "second": "BiScO3"}, "junction": "SrSnO₃/BiScO₃ on SrSnO₃(001)", "structure": "perovskite", "substrate": "SrSnO₃", "face": "(001)", "method": {"program": "dft", "version": "0.2.0 for most permittivities and relaxations of superlattices", "settings": "PAW at 520 eV. Each layer is relaxed in r²SCAN as a strained bulk crystal. Its band edges are those of a dielectric-dependent hybrid, which is PBE0 with its share of exact exchange set once to the inverse of the layer's electronic permittivity in r²SCAN. r²SCAN adds the shifts from a finer k-mesh and from spin–orbit coupling. The potentials at the atoms of an r²SCAN superlattice line up the two layers, whose middles are held while the interfaces relax, and the barriers are the mean of its two interfaces'."}, "check_against_measurements": {"summary": "The barrier for holes was compared with five measured junctions (Schafranek et al., 2011; Treske et al., 2015; Baniecki et al., 2017; Kim et al., 2019; Hoffmann et al., 2026), which are too few for a verdict. Two of the five are photoemission values that their authors think 0.3 and 0.4 eV too small, and two more junctions were left out since laboratories disagree. Its mean error was 0.58 eV in a value, more than the measured values' mean size of 0.34 eV, and 0.43 eV in a change between two junctions, which beats predicting no change (0.73 eV) only through one of the five. Two barriers calculated as 1.1 eV were measured as 0.16 and 0.30 eV, and one calculated as −0.54 eV as 0.15 eV. HSE06, which hadn't been chosen beforehand, did better on the same five, with 0.37 eV in a value and 0.16 eV in a change. The barrier for electrons did worse than predicting no change, with a mean error of 1.2 eV on six junctions, whose values were derived from valence offsets and gaps, or from tunnelling fits that their authors call underestimates (Kim et al., 2017 and 2019; Cho et al., 2021). Alloys and the gaps are unchecked.", "properties": {"barrier for holes": {"bar": "missed, with too few cases, an error in a change of 0.43 eV, against a bar of 0.35 and 0.73 for predicting no change, and an error in a value of 0.58 eV, against a bar of 0.17", "least_change_taken_as_resolved": "0.75 eV"}}, "failed": {"barrier for electrons": "an error in a change of 0.83 eV, against a bar of 0.13 and 0.27 for predicting no change"}}, "warnings": "An alloy is one small ordered cell, the interfaces are undoped, and the atoms don't vibrate. Whether a layer could be grown, or would relax its strain, separate or take another structure, is untested. Each bulk layer keeps a centre of inversion, so a ferroelectric is calculated unpolarised. The superlattice's free planes can polarise. In five junctions with a titanate, barring their moves in the plane changed the r²SCAN line-up by up to 0.05 eV. Relaxed in the DFT code's r²SCAN, eleven alloys' lattice constants lay from 0.1% below to 0.8% above the interpolated ones, so an alloy's strains can be out by that much. Two B cations in equal amounts are in rock-salt order, whose gap may be far from a random alloy's. The layers share an AO plane at one interface and a BO₂ plane at the other, and the barriers are the mean of the two. Those planes leave no charge even where the cations' valences differ, so any electron gas is left out.", "definitions": "The barrier for electrons is the second layer's conduction edge less the first's, and that for holes is the first's valence edge less the second's. Of the four methods, the last is the result, and the only one that the check against measurements speaks of. The substrate only sets the lattice in the plane. Strain is positive under tension, against a lattice that in an alloy is interpolated linearly between calculated ones.", "barriers_from_the_first_layer_into_the_second_eV": {"r²SCAN": {"electrons": 1.21, "holes": -0.612}, "HSE06": {"electrons": 1.302, "holes": -0.985}, "dielectric-dependent hybrid": {"electrons": 1.074, "holes": -1.389}, "that hybrid with spin–orbit coupling": {"electrons": 0.547, "holes": -1.36}}, "calculated_alignment": "staggered (type II)", "layers": [{"material": "SrSnO₃", "is_an_ordered_model_of_an_alloy": false, "strains_along_the_cell_vectors_in_the_plane_percent": [0.0, 0.0], "principal_strains_in_the_plane_percent": [0.0, 0.0], "strain_along_the_growth_percent": -0.06, "mean_bonds_A": {"Sn–O": 2.06}, "mean_B_O_B_angles_degrees": {"in the plane": 158.3, "across the plane": 158.1}, "electronic_permittivity_r2scan": 3.98, "share_of_exact_exchange": 0.251, "orbitals_of_the_edges_r2scan": {"valence": {"O 2p": 0.992, "Sr 4p": 0.006}, "conduction": {"O 2s": 0.236, "O 2p": 0.208, "Sn 5s": 0.456, "Sr 4s": 0.007, "Sr 5s": 0.092}}, "gap_eV": {"r²SCAN": 2.631, "HSE06": 3.542, "dielectric-dependent hybrid": 4.276, "that hybrid with spin–orbit coupling": 4.281}, "structure_before_relaxing_A": {"symbols": ["O", "O", "O", "O", "O", "O", "O", "O", "O", "O", "O", "O", "Sn", "Sn", "Sn", "Sn", "Sr", "Sr", "Sr", "Sr"], "cell": [[5.723, 0.0, 0.0], [0.0, 5.723, 0.0], [0.0, 0.0, 8.094]], "positions": [[1.287675, 1.573825, -0.202339], [4.149175, 1.287675, 0.202339], [1.573825, 4.435325, -0.202339], [4.435325, 4.149175, 0.202339], [0.286166, 0.0, 2.0235], [2.575334, 2.8615, 2.0235], [1.287675, 1.573825, 4.249339], [4.149175, 1.287675, 3.844661], [1.573825, 4.435325, 4.249339], [4.435325, 4.149175, 3.844661], [-0.286166, 0.0, 6.0705], [3.147666, 2.8615, 6.0705], [0.0, 0.0, 0.0], [2.8615, 2.8615, 0.0], [0.0, 0.0, 4.047], [2.8615, 2.8615, 4.047], [2.8615, 0.0, 2.0235], [0.0, 2.8615, 2.0235], [2.8615, 0.0, 6.0705], [0.0, 2.8615, 6.0705]]}, "structure_after_relaxing_A": {"symbols": ["O", "O", "O", "O", "O", "O", "O", "O", "O", "O", "O", "O", "Sn", "Sn", "Sn", "Sn", "Sr", "Sr", "Sr", "Sr"], "cell": [[5.723, 0.0, 0.0], [0.0, 5.723, 0.0], [0.0, 0.0, 8.089537]], "positions": [[1.243903, 1.615774, 7.803698], [4.105403, 1.245726, 0.285839], [1.617597, 4.477274, 7.803698], [4.479097, 4.107226, 0.285839], [0.38416, 0.076092, 2.022384], [2.47734, 2.937592, 2.022384], [1.243903, 1.615774, 4.330608], [4.105403, 1.245726, 3.758929], [1.617597, 4.477274, 4.330608], [4.479097, 4.107226, 3.758929], [5.33884, -0.076092, 6.067153], [3.24566, 2.785408, 6.067153], [0.0, 0.0, -0.0], [2.8615, 2.8615, -0.0], [-0.0, 0.0, 4.044769], [2.8615, 2.8615, 4.044769], [2.892675, -0.151391, 2.022384], [-0.031175, 2.710109, 2.022384], [2.830325, 0.151391, 6.067153], [0.031175, 3.012891, 6.067153]]}}, {"material": "BiScO₃", "is_an_ordered_model_of_an_alloy": false, "strains_along_the_cell_vectors_in_the_plane_percent": [0.46, 0.46], "principal_strains_in_the_plane_percent": [0.46, 0.46], "strain_along_the_growth_percent": -0.57, "mean_bonds_A": {"Sc–O": 2.125}, "mean_B_O_B_angles_degrees": {"in the plane": 143.8, "across the plane": 142.2}, "electronic_permittivity_r2scan": 6.05, "share_of_exact_exchange": 0.165, "orbitals_of_the_edges_r2scan": {"valence": {"O 2p": 0.792, "Sc 4s": 0.006, "Sc 3d": 0.019, "Bi 6s": 0.154, "Bi 6p": 0.024}, "conduction": {"O 2s": 0.135, "O 2p": 0.121, "Sc 3s": 0.005, "Sc 4s": 0.015, "Sc 3d": 0.197, "Bi 6p": 0.527}}, "gap_eV": {"r²SCAN": 3.228, "HSE06": 3.859, "dielectric-dependent hybrid": 3.962, "that hybrid with spin–orbit coupling": 3.468}, "structure_before_relaxing_A": {"symbols": ["O", "O", "O", "O", "O", "O", "O", "O", "O", "O", "O", "O", "Sc", "Sc", "Sc", "Sc", "Bi", "Bi", "Bi", "Bi"], "cell": [[5.723, 0.0, 0.0], [0.0, 5.723, 0.0], [0.0, 0.0, 8.035018]], "positions": [[1.287675, 1.573825, -0.20087], [4.149175, 1.287675, 0.20087], [1.573825, 4.435325, -0.20087], [4.435325, 4.149175, 0.20087], [0.286158, 0.0, 2.008754], [2.575342, 2.8615, 2.008754], [1.287675, 1.573825, 4.218379], [4.149175, 1.287675, 3.816639], [1.573825, 4.435325, 4.218379], [4.435325, 4.149175, 3.816639], [-0.286158, 0.0, 6.026263], [3.147658, 2.8615, 6.026263], [0.0, 0.0, 0.0], [2.8615, 2.8615, 0.0], [0.0, 0.0, 4.017509], [2.8615, 2.8615, 4.017509], [2.8615, 0.0, 2.008754], [0.0, 2.8615, 2.008754], [2.8615, 0.0, 6.026263], [0.0, 2.8615, 6.026263]]}, "structure_after_relaxing_A": {"symbols": ["O", "O", "O", "O", "O", "O", "O", "O", "O", "O", "O", "O", "Sc", "Sc", "Sc", "Sc", "Bi", "Bi", "Bi", "Bi"], "cell": [[5.723, 0.0, 0.0], [0.0, 5.723, 0.0], [0.0, 0.0, 8.011165]], "positions": [[1.073572, 1.764365, 7.564349], [3.935072, 1.097135, 0.446816], [1.787928, 4.625865, 7.564349], [4.649428, 3.958635, 0.446816], [0.661259, 0.180367, 2.002791], [2.200241, 3.041867, 2.002791], [1.073572, 1.764365, 4.452399], [3.935072, 1.097135, 3.558766], [1.787928, 4.625865, 4.452399], [4.649428, 3.958635, 3.558766], [5.061741, -0.180367, 6.008374], [3.522759, 2.681133, 6.008374], [0.0, 0.0, -0.0], [2.8615, 2.8615, -0.0], [0.0, 0.0, 4.005582], [2.8615, 2.8615, 4.005582], [2.902888, -0.199423, 2.002791], [-0.041388, 2.662077, 2.002791], [2.820112, 0.199423, 6.008374], [0.041388, 3.060923, 6.008374]]}}], "superlattice": {"thicknesses_A": {"BiScO₃": 22.0, "SrSnO₃": 26.3}, "atoms_held": [1, 3, 6, 8, 11, 14, 17, 20, 23, 26, 29, 31, 34, 36, 39, 42, 45, 48, 51, 53, 56, 59, 63, 66, 70, 73, 76, 79, 82, 85, 89, 92, 95, 98, 102, 105, 108, 111, 115, 118], "structure_before_relaxing_A": {"symbols": ["O", "O", "O", "O", "O", "O", "O", "O", "O", "O", "O", "O", "O", "O", "O", "O", "O", "O", "O", "O", "O", "O", "O", "O", "O", "O", "O", "O", "O", "O", "O", "O", "O", "Sc", "Sc", "Sc", "Sc", "Sc", "Sc", "Sc", "Sc", "Sc", "Sc", "Sc", "Bi", "Bi", "Bi", "Bi", "Bi", "Bi", "Bi", "Bi", "Bi", "Bi", "Bi", "O", "O", "O", "O", "O", "O", "O", "O", "O", "O", "O", "O", "O", "O", "O", "O", "O", "O", "O", "O", "O", "O", "O", "O", "O", "O", "O", "O", "O", "O", "O", "O", "O", "O", "O", "O", "O", "O", "O", "Sn", "Sn", "Sn", "Sn", "Sn", "Sn", "Sn", "Sn", "Sn", "Sn", "Sn", "Sn", "Sn", "Sr", "Sr", "Sr", "Sr", "Sr", "Sr", "Sr", "Sr", "Sr", "Sr", "Sr", "Sr", "Sr"], "cell": [[5.723, 0.0, 0.0], [0.0, 5.723, 0.0], [0.0, 0.0, 48.321699]], "positions": [[1.073572, 1.764365, 47.874883], [1.073572, 1.764365, 7.564349], [1.073572, 1.764365, 15.575514], [3.935072, 1.097135, 8.457981], [3.935072, 1.097135, 16.469146], [1.787928, 4.625865, 47.874883], [1.787928, 4.625865, 7.564349], [1.787928, 4.625865, 15.575514], [4.649428, 3.958635, 8.457981], [4.649428, 3.958635, 16.469146], [0.661259, 0.180367, 2.002791], [0.661259, 0.180367, 10.013956], [0.661259, 0.180367, 18.025121], [2.200241, 3.041867, 2.002791], [2.200241, 3.041867, 10.013956], [2.200241, 3.041867, 18.025121], [1.073572, 1.764365, 4.452399], [1.073572, 1.764365, 12.463564], [1.073572, 1.764365, 20.474729], [3.935072, 1.097135, 3.558766], [3.935072, 1.097135, 11.569931], [3.935072, 1.097135, 19.581096], [1.787928, 4.625865, 4.452399], [1.787928, 4.625865, 12.463564], [1.787928, 4.625865, 20.474729], [4.649428, 3.958635, 3.558766], [4.649428, 3.958635, 11.569931], [4.649428, 3.958635, 19.581096], [5.061741, 5.542633, 6.008374], [5.061741, 5.542633, 14.019539], [3.522759, 2.681133, 6.008374], [3.522759, 2.681133, 14.019539], [3.522759, 2.681133, 22.030704], [0.0, 0.0, 0.0], [0.0, 0.0, 8.011165], [0.0, 0.0, 16.02233], [2.8615, 2.8615, 8.011165], [2.8615, 2.8615, 16.02233], [0.0, 0.0, 4.005582], [0.0, 0.0, 12.016747], [0.0, 0.0, 20.027912], [2.8615, 2.8615, 4.005582], [2.8615, 2.8615, 12.016747], [2.8615, 2.8615, 20.027912], [2.902888, 5.523577, 2.002791], [2.902888, 5.523577, 10.013956], [2.902888, 5.523577, 18.025121], [5.681612, 2.662077, 2.002791], [5.681612, 2.662077, 10.013956], [5.681612, 2.662077, 18.025121], [2.820112, 0.199423, 6.008374], [2.820112, 0.199423, 14.019539], [0.041388, 3.060923, 6.008374], [0.041388, 3.060923, 14.019539], [0.041388, 3.060923, 22.030704], [1.243903, 1.615774, 23.767249], [1.243903, 1.615774, 31.856786], [1.243903, 1.615774, 39.946323], [4.105403, 1.245726, 24.338927], [4.105403, 1.245726, 32.428464], [4.105403, 1.245726, 40.518001], [4.105403, 1.245726, 0.285839], [1.617597, 4.477274, 23.767249], [1.617597, 4.477274, 31.856786], [1.617597, 4.477274, 39.946323], [4.479097, 4.107226, 24.338927], [4.479097, 4.107226, 32.428464], [4.479097, 4.107226, 40.518001], [4.479097, 4.107226, 0.285839], [0.38416, 0.076092, 26.075472], [0.38416, 0.076092, 34.165009], [0.38416, 0.076092, 42.254546], [2.47734, 2.937592, 26.075472], [2.47734, 2.937592, 34.165009], [2.47734, 2.937592, 42.254546], [1.243903, 1.615774, 28.383696], [1.243903, 1.615774, 36.473233], [1.243903, 1.615774, 44.56277], [4.105403, 1.245726, 27.812017], [4.105403, 1.245726, 35.901554], [4.105403, 1.245726, 43.991091], [1.617597, 4.477274, 28.383696], [1.617597, 4.477274, 36.473233], [1.617597, 4.477274, 44.56277], [4.479097, 4.107226, 27.812017], [4.479097, 4.107226, 35.901554], [4.479097, 4.107226, 43.991091], [5.33884, 5.646908, 22.030704], [5.33884, 5.646908, 30.120241], [5.33884, 5.646908, 38.209778], [5.33884, 5.646908, 46.299315], [3.24566, 2.785408, 30.120241], [3.24566, 2.785408, 38.209778], [3.24566, 2.785408, 46.299315], [0.0, -0.0, 24.053088], [0.0, -0.0, 32.142625], [0.0, -0.0, 40.232162], [2.8615, 2.8615, 24.053088], [2.8615, 2.8615, 32.142625], [2.8615, 2.8615, 40.232162], [2.8615, 2.8615, -0.0], [0.0, -0.0, 28.097857], [0.0, -0.0, 36.187394], [0.0, -0.0, 44.276931], [2.8615, 2.8615, 28.097857], [2.8615, 2.8615, 36.187394], [2.8615, 2.8615, 44.276931], [2.892675, 5.571609, 26.075472], [2.892675, 5.571609, 34.165009], [2.892675, 5.571609, 42.254546], [5.691825, 2.710109, 26.075472], [5.691825, 2.710109, 34.165009], [5.691825, 2.710109, 42.254546], [2.830325, 0.151391, 22.030704], [2.830325, 0.151391, 30.120241], [2.830325, 0.151391, 38.209778], [2.830325, 0.151391, 46.299315], [0.031175, 3.012891, 30.120241], [0.031175, 3.012891, 38.209778], [0.031175, 3.012891, 46.299315]]}, "structure_after_relaxing_A": {"symbols": ["O", "O", "O", "O", "O", "O", "O", "O", "O", "O", "O", "O", "O", "O", "O", "O", "O", "O", "O", "O", "O", "O", "O", "O", "O", "O", "O", "O", "O", "O", "O", "O", "O", "Sc", "Sc", "Sc", "Sc", "Sc", "Sc", "Sc", "Sc", "Sc", "Sc", "Sc", "Bi", "Bi", "Bi", "Bi", "Bi", "Bi", "Bi", "Bi", "Bi", "Bi", "Bi", "O", "O", "O", "O", "O", "O", "O", "O", "O", "O", "O", "O", "O", "O", "O", "O", "O", "O", "O", "O", "O", "O", "O", "O", "O", "O", "O", "O", "O", "O", "O", "O", "O", "O", "O", "O", "O", "O", "O", "Sn", "Sn", "Sn", "Sn", "Sn", "Sn", "Sn", "Sn", "Sn", "Sn", "Sn", "Sn", "Sn", "Sr", "Sr", "Sr", "Sr", "Sr", "Sr", "Sr", "Sr", "Sr", "Sr", "Sr", "Sr", "Sr"], "cell": [[5.723, 0.0, 0.0], [0.0, 5.723, 0.0], [0.0, 0.0, 48.321699]], "positions": [[1.145887, 1.737685, 48.03871], [1.073572, 1.764365, 7.564349], [1.058325, 1.772373, 15.58186], [3.935072, 1.097135, 8.457981], [3.915924, 1.08689, 16.471044], [1.741916, 4.579151, 48.047242], [1.787928, 4.625865, 7.564349], [1.779122, 4.627744, 15.573213], [4.649428, 3.958635, 8.457981], [4.642003, 3.969206, 16.49233], [0.625151, 0.21302, 2.030248], [0.661259, 0.180367, 10.013956], [0.652993, 0.227032, 18.010435], [2.249225, 3.025988, 2.013731], [2.200241, 3.041867, 10.013956], [2.214065, 2.994433, 18.007722], [1.075954, 1.77231, 4.440092], [1.073572, 1.764365, 12.463564], [1.065266, 1.748867, 20.397903], [3.957794, 1.112593, 3.534728], [3.935072, 1.097135, 11.569931], [3.904549, 1.058145, 19.602675], [1.805443, 4.635642, 4.431029], [1.787928, 4.625865, 12.463564], [1.623808, 4.494647, 20.434522], [4.657153, 3.950718, 3.57492], [4.649428, 3.958635, 11.569931], [4.675489, 3.889542, 19.762222], [5.056571, 5.550638, 6.014044], [5.061741, 5.542633, 14.019539], [3.528973, 2.677542, 6.013389], [3.522759, 2.681133, 14.019539], [3.39741, 2.760467, 22.053662], [0.050771, -0.001419, -0.03376], [0.0, 0.0, 8.011165], [-0.008573, -0.009126, 16.012423], [2.8615, 2.8615, 8.011165], [2.872167, 2.875845, 16.023801], [-0.016427, -0.010659, 4.010787], [0.0, 0.0, 12.016747], [0.014671, 0.014812, 20.033927], [2.892113, 2.865946, 4.018675], [2.8615, 2.8615, 12.016747], [2.815278, 2.859459, 20.035867], [2.862774, 5.533783, 1.979265], [2.902888, 5.523577, 10.013956], [2.898214, 5.564947, 18.019996], [5.682884, 2.606401, 1.978998], [5.681612, 2.662077, 10.013956], [5.731053, 2.631778, 18.060257], [2.814584, 0.196395, 6.009099], [2.820112, 0.199423, 14.019539], [0.047461, 3.053186, 5.994424], [0.041388, 3.060923, 14.019539], [0.023097, 3.192244, 21.859868], [1.238159, 1.630276, 23.689428], [1.243903, 1.615774, 31.856786], [1.244278, 1.615431, 39.947195], [4.095182, 1.24545, 24.398641], [4.105403, 1.245726, 32.428464], [4.10728, 1.249505, 40.517725], [3.964951, 1.175464, 0.421879], [1.609529, 4.471639, 23.745023], [1.617597, 4.477274, 31.856786], [1.615835, 4.478123, 39.945487], [4.451349, 4.141622, 24.429749], [4.479097, 4.107226, 32.428464], [4.476578, 4.110976, 40.51663], [4.548993, 3.988288, 0.40042], [0.41315, 0.10161, 26.075978], [0.38416, 0.076092, 34.165009], [0.384819, 0.076949, 42.257476], [2.453839, 2.929228, 26.077115], [2.47734, 2.937592, 34.165009], [2.471662, 2.942894, 42.24993], [1.25321, 1.610011, 28.401541], [1.243903, 1.615774, 36.473233], [1.254677, 1.617243, 44.562271], [4.115504, 1.25245, 27.818744], [4.105403, 1.245726, 35.901554], [4.107656, 1.257754, 43.975214], [1.61707, 4.474631, 28.386993], [1.617597, 4.477274, 36.473233], [1.6199, 4.475055, 44.566316], [4.477538, 4.11386, 27.810707], [4.479097, 4.107226, 35.901554], [4.473819, 4.111001, 43.977936], [5.2762, 5.540274, 22.063049], [5.339242, 5.644705, 30.121421], [5.33884, 5.646908, 38.209778], [5.34148, 5.64168, 46.289014], [3.248258, 2.789356, 30.1213], [3.24566, 2.785408, 38.209778], [3.275286, 2.765, 46.309382], [-0.017673, 0.013466, 24.066016], [0.0, 0.0, 32.142625], [-0.000434, 0.001044, 40.231835], [2.879405, 2.865855, 24.057571], [2.8615, 2.8615, 32.142625], [2.86065, 2.863192, 40.230225], [2.821865, 2.869987, -0.002395], [0.00623, 0.002746, 28.09928], [0.0, 0.0, 36.187394], [-0.004965, 0.005887, 44.2801], [2.861191, 2.859743, 28.097799], [2.8615, 2.8615, 36.187394], [2.865709, 2.866644, 44.26981], [2.901133, 5.56221, 26.103865], [2.892675, 5.571609, 34.165009], [2.891035, 5.574572, 42.246286], [5.687774, 2.712911, 26.077373], [5.691825, 2.710109, 34.165009], [5.691102, 2.711817, 42.245275], [2.804281, 0.199391, 22.06353], [2.832515, 0.151015, 30.122951], [2.830325, 0.151391, 38.209778], [2.841703, 0.176504, 46.259934], [0.031161, 3.013402, 30.120875], [0.031175, 3.012891, 38.209778], [0.035553, 3.044616, 46.258124]]}}, "run_times": ["r²SCAN relaxation of a strained layer in the DFT code, 4 runs (20 atoms): 24 to 68 s each on 16 vCPUs (AMD EPYC, Intel Xeon).", "r²SCAN bands and permittivity of a strained layer in the DFT code, 2 runs (20 atoms): 63 to 106 s each on 16 vCPUs (AMD EPYC, Intel Xeon).", "r²SCAN, HSE06, dielectric-dependent hybrid and spin–orbit levels of a strained layer in the DFT code, 2 runs (20 atoms): 184 to 373 s each on 16 vCPUs (Intel Xeon).", "r²SCAN relaxation of the superlattice (120 atoms): 264 s on 16 vCPUs (AMD EPYC)."]}